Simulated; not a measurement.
{"formula": "C10H10N2S6Zn", "space_group": "C2/c", "property": "point defect", "of": {"defect": "P on N's site"}, "method": {"name": "r²SCAN+rVV10 supercell at one k-point, searched from several starting structures in PBEsol, corrected for its size, and set against HSE06's band edges", "program": "VASP 6.6.1, with our DFT code for the band edges and the permittivity, and pydefect 0.10.1 for the correction"}, "notes": ["Charges from +2 to −2 were calculated, in a supercell of 116 atoms whose images lie 8.9 Å apart. There, at one mean-value k-point, away from Γ, VASP relaxed 15 defect structures with PBEsol, and then, with r²SCAN+rVV10, the best at each charge that the defect held. A relaxation stops, often at its first step in the second functional, once it is predicted to gain under 4 meV more in the first or 8 meV in the second, and that gain is counted. One that runs out of steps may have up to 50 meV left. The size correction (after Kumagai and Oba) uses a static permittivity of 3.4 to 4.1 by axis.", "An electron that might trap itself beside it wasn't sought. Only the nearest neighbours are listed, so longer bonds may be left out.", "The remaining notes are on the crystal's structure and ground state.", "In a crystal of molecules, the gap in r²SCAN+rVV10 was typically 35 to 45% narrower than by G₀W₀ in our tests."], "caution": "Some of these results are doubtful; see the notes after them.", "values": {"stable_charges": null, "transition_levels": null, "formation_energy_with_fermi_level_at_valence_band_top_eV": null, "formation_energy_with_fermi_level_in_mid_gap_eV": null}, "structure": {"cell": {"a": 13.258, "b": 8.854, "c": 14.413, "beta": 112.42}, "sites": [["N", "8f", 0.0204, 0.0766, 0.3672], ["H", "8f", 0.0563, 0.3547, 0.5836], ["H", "8f", 0.1248, 0.3258, 0.0598], ["H", "8f", 0.1416, 0.1428, 0.1941], ["H", "8f", 0.1827, 0.0216, 0.4393], ["H", "8f", 0.2128, 0.1973, 0.5829], ["Zn", "4e", 0, 0.9321, 0.25], ["C", "8f", 0.0464, 0.2776, 0.5223], ["C", "8f", 0.0541, 0.2614, 0.0563], ["C", "8f", 0.064, 0.1592, 0.132], ["C", "8f", 0.1175, 0.0922, 0.4432], ["C", "8f", 0.1335, 0.1907, 0.5221], ["S", "8f", 0.0841, 0.4581, 0.2666], ["S", "8f", 0.1554, 0.3719, 0.8667], ["S", "8f", 0.1632, 0.1862, 0.784]], "relaxed_in": "r²SCAN+rVV10", "starting_structure": "a measured one from the Crystallography Open Database"}, "ground_state": {"method": "r²SCAN+rVV10", "program": "our DFT code", "energy_above_hull_meV_per_atom": 187, "magnetic_order": "none"}, "notes_on_the_results": {"notes": ["The band edges are HSE06's, by our DFT code, 3.3 eV apart. Aligned by the mean electrostatic potential, HSE06's valence-band top lies 0.44 eV below r²SCAN+rVV10's, and its conduction-band bottom 0.39 eV above r²SCAN+rVV10's, whose gap is 2.47 eV with the supercell's settings. Unless it is said below, a deep level stays put while those edges move, so its depth changes by that edge's shift.", "The defect's levels aren't settled, since at a charge of −2 the whole cell rearranged. Started from the same rearrangement, the perfect supercell gains nothing that matters in PBEsol, so the rearrangement is the defect's own, and reaches too far for this cell.", "The study goes on without counting those runs of the defect, so none of the numbers below is settled. As the Fermi level rises through the gap, the defect's charge goes from 0 to −2. (0/−2) lies 3.23 eV above the valence-band top and 0.07 eV below the conduction-band bottom. It takes more than one electron at once, but there the charge −1 lies 0.08 eV higher, so near that a negative U isn't shown.", "At a charge of 0, it has 2 C at 1.71 Å, where N had 2 C at 1.34 Å. At a charge of −2, it has 2 C at 1.71 Å, where N had 2 C at 1.34 Å, and lies 0.4 Å off the site, and 2 S atoms have moved 1.2 Å off their sites.", "Formation energy, not settled: 1.61 eV with the Fermi level in mid-gap (1.61 eV at the valence-band top and 1.48 eV at the conduction-band bottom), with chemical potentials, counted from the elements at 0 K, of −1.41 eV for P and −0.96 eV for N, in equilibrium with elemental C, elemental S, solid CH₄ from the Materials Project, solid (NH₄)₂S₅ from the Materials Project and solid (NH₄)₂P₂S₆ from our own calculations. By these energies the crystal can't form from H₂ and N₂ at 1000 K and 1 bar (−0.71 eV for H and −1.03 eV for N), so, of the growths that its competing phases allow, the one that needs the least of those gases is taken, whether or not it is the best. These energies put the crystal 187 meV per atom above its competing phases of other formulas, so it is taken as level with them, which narrows the chemical potentials' range or fixes them.", "At a charge of −2 at least one starting structure didn't settle, or rearranged the whole cell, and is left out. That near the conduction-band bottom, and at so high a charge, (0/−2) may not lie in the gap at all, given the error of the correction for the cell's size. (0/−2) lies inside r²SCAN+rVV10's own conduction band, and is in the gap only if it really stays put while that edge moves to HSE06's.", "These further numbers aren't settled. Another state at a charge of −2 isn't counted, since the whole cell rearranged. If it is counted, then by r²SCAN+rVV10's own states, at 0, −1 and −2, (0/−2) lies 0.26 eV below the conduction-band bottom.", "The remaining notes are on the crystal's structure and ground state.", "Its volume ends 5% smaller than in the measured structure from which it began. The calculation leaves out thermal and zero-point expansion."], "on_the_method": {"known_error": "This sort of defect wasn't checked systematically, but donors' levels deeper than 0.1 eV were 0.4 eV from measured ones on average, and anion vacancies' 0.6 eV; formation energies were 0.5 eV off for Schottky and Frenkel pairs, nearly all in halides, and a like calculation of neutral oxygen vacancies was 0.8 eV off."}}, "run_times": {"this_property": ["Our DFT code, r²SCAN single point, 2 runs (58 atoms): 8 s (15 k-points) and 11 s (63 k-points) on 16 vCPUs (AMD EPYC).", "Our DFT code, r²SCAN single point with band energies, 3 runs (58 atoms): from 9 s (30 k-points, bands at 4 k-points) to 18 s (15 k-points, bands at 53 k-points) on 16 vCPUs (AMD EPYC), summing to 41 s.", "Our DFT code, HSE06 single point with band energies (58 atoms, 15 k-points, bands at 2 k-points): 6.5 min on 32 vCPUs (Intel Xeon).", "Our DFT code, r²SCAN DFPT Γ-point phonons, permittivity and Born charges with their ground state (58 atoms, 24 k-points, further k-points of its own for the field's response): 3.2 min on 16 vCPUs (AMD EPYC).", "pydefect, finite-size charge corrections, 20 runs: 2 to 4 s each on 4 vCPUs, summing to 54 s.", "Its runs, timed or not, include those on the perfect crystal, and any on an element, but not those behind its hull of competing phases."]}}